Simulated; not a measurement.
{"property": "formation energy and charge levels of a defect in a 2D semiconductor or insulator", "host": "monolayer MoS₂ (2H)", "formula": "MoS2", "defect": "Re on a site of Mo beside C on a site of S", "symbol": "Re_Mo–C_S", "series": ["Atoms on a site of Mo, beside C on a site of S, in monolayer MoS₂, with what is put in changing", "Monolayers with Re on the site of a cation beside C on the site of an anion, with the host changing"], "method": "Plane-wave PAW DFT in our DFT code, on a free-standing monolayer that repeats only in its plane, with no symmetry and no vibrations. r²SCAN+rVV10 made 67 rough relaxations in a cell of 48 sites at one k-point, from different sites, remade bonds, random moves and net spins, and from the lowest neutral shapes among 120 relaxations in a learned potential. The search had no starts from the learned potential PET-MAD. In 3,051 other cases its starts gave a neutral form over 0.1 eV (4% of a typical gap) below the other first starts' in 1.0%, and such a form of another defect in 2.4%. That test covered only neutral states. r²SCAN+rVV10 relaxed the lowest few at each charge in the main cell of 108 sites at Γ, and HSE06, which has no dispersion here, relaxed the lowest few of those, and each charge's shape at the next. r²SCAN+rVV10 also tried HSE06's lowest. rev-vdW-DF2 relaxed only r²SCAN+rVV10's lowest, or failing that HSE06's. Each of these three functionals has its own lattice, which is held. Forces were brought under 0.025 eV/Å. The charges from −2 to +2 were tried. The screened hybrid is a single point on HSE06's structure. It is r²SCAN with a share of exact exchange that follows the sheet's calculated screening, from 6% at short range to 100% at long range. Spin–orbit coupling is only in the values that name it, which are single points with any moment along the normal. Each listed charge's lowest state in the main cell was tested by our DFT code's search for lower electronic states. A charged cell is corrected to a lone defect by our own form of the dielectric-slab correction (after Komsa and others, Phys. Rev. X 4, 031044), with r²SCAN+rVV10's static polarisabilities and the far atoms' potentials. The large cell has 243 sites.", "lab_check_and_known_error": "This kind missed its lab check for levels, sites and ionisation energies, and passed it for the type of doping. The levels were measured by tunnelling in Mo and W dichalcogenides on substrates, while these sheets are free, and are themselves uncertain by 0.1 to 0.35 eV. With spin–orbit shifts added, HSE06's one-electron levels missed 21 measured depths by 0.30 eV on average (14% of the gap, against a mark of 10%), mostly by being shallower, and ordered 87% of clearly different pairs rightly. Its charge transition levels missed 12 by 0.29 eV (15%), the screened hybrid's by 0.27 (14%), and both ordered only 55% rightly. HSE06 had the measured type of doping in 24 of 26 cases, and the site, shape or spin in 10 of 14, some of them measured on thicker crystals, and two hosts' ionisation energies missed by 3% on average. Before doubtful measurements were set aside those were 25 of 29, 10 of 15 and, for three hosts, 6%. No formation energy was checked against a measurement. In r²SCAN+rVV10, and mostly in Mo and W dichalcogenides, a cell about twice as large moved formation energies and levels by 0.02 eV on average (under 1% of the mean energy or gap), though a shallow carrier's can move by 0.2. In that functional VASP repeated 49 formation energies to 0.02 eV on average (0.7% of their mean size), and 99 levels to under 0.01 eV (0.3% of the gap). In 59 cases from across this kind, a search with three times the starts found an HSE06 state that was over 0.1 eV lower (4% of a typical gap) at 10 of 195 charges, by up to 0.85 eV, though at none in a Mo or W dichalcogenide.", "definitions": "A defect counts as named while its guests stay near their sites and no other atom leaves its own by most of a bond. Other defects of the same atoms, such as swaps, weren't searched in full. Charge transition levels are thermodynamic, between the lowest shapes and spins found at each charge, and include the weakly screened energy of charging a sheet in vacuum. Of the band gaps, only the screened hybrid's and G₀W₀'s have that energy too, so a level just beyond another method's edge (a negative depth) can be inside a free sheet's gap. The screened hybrid's depths can be a few tenths of an eV too large, as its gap is mostly wider than G₀W₀'s and lacks spin–orbit coupling. A substrate or a dielectric would narrow the gap, and make donors and acceptors shallower. A carrier spreads over the cell if its mean weight on the outer half of the atoms is over 60% of that on all. A charge that is only such a carrier isn't counted, and a method that doesn't hold a charge has no value for its levels. A defect that is positive at mid-gap acts as a donor, and one that is negative as an acceptor, while a neutral one may still be a deep trap. There two charges are given where a level lies within 0.1 eV, and a neutral defect's spread carrier counts as given up. The screening length is 2π times the in-plane polarisability. One-electron levels are Kohn–Sham eigenvalues above that method's valence band, aligned by the far atoms with no charge correction. They're among the ten bands on either side of the last filled one, less those that spread over the cell. Without spin or spin–orbit coupling each holds two electrons. HSE06's solid reservoirs have r²SCAN+rVV10's cells, which are scaled to its own minimum unless they hold layers, chains or molecules. In a limit that is rich in one of the host's elements, the monolayer sets the other's, and no further compound is considered. A method in which the monolayer is unstable against its elements has no such limits. Heights count from the bent sheet, and nearest atoms are in Å from the defect's middle, with z along the normal. Moments are Hirshfeld's. A small v is a vacancy.", "notes": ["HSE06 suits metals poorly, so its formation energies that rest on metallic Re are less sure, though the levels don't rest on that. In HSE06, r²SCAN+rVV10 and rev-vdW-DF2 that metal has a cohesion of about 6.8, 8.0 and 8.1 eV an atom.", "At the charge +2, r²SCAN+rVV10 didn't hold a further hole at the defect.", "At the charge -2, r²SCAN+rVV10 didn't hold a further electron at the defect."], "host_values": {"lattice_constants_Å": {"HSE06": [3.15], "r²SCAN+rVV10": [3.172], "rev-vdW-DF2": [3.17]}, "bonds_in_HSE06_Å": {"Mo–S": [2.39]}, "band_gap_eV": {"HSE06": 2.22, "screened hybrid": 2.75, "r²SCAN+rVV10": 1.77, "rev-vdW-DF2": 1.73, "r²SCAN+rVV10 with spin–orbit coupling": 1.73, "G₀W₀ from r²SCAN, on HSE06's structure": 2.49}, "valence_band_from_the_vacuum_eV": {"HSE06": -6.38, "screened hybrid": -6.66, "r²SCAN+rVV10": -6.16, "rev-vdW-DF2": -6.16, "r²SCAN+rVV10 with spin–orbit coupling": -6.12}, "static_screening_length_in_r²SCAN+rVV10_Å": 42.2, "formation_energy_eV_per_formula_unit": {"HSE06": -2.92, "r²SCAN+rVV10": -2.78, "rev-vdW-DF2": -2.68}}, "formation_energy_when_neutral_eV": {"from hcp Re, graphite, bcc Mo and α-S": {"HSE06": 4.72, "r²SCAN+rVV10": 4.72, "rev-vdW-DF2": 4.61, "r²SCAN+rVV10 in the large cell": 4.72}, "on the two limits": "They are lower bounds, since a guest's own compounds with the host's elements may form first, which can raise them by several eV.", "Mo-rich, with Re from hcp Re and C from graphite": {"HSE06": 3.26, "r²SCAN+rVV10": 3.34, "rev-vdW-DF2": 3.27}, "S-rich, with Re from hcp Re and C from graphite": {"HSE06": 1.8, "r²SCAN+rVV10": 1.95, "rev-vdW-DF2": 1.94}}, "energy_to_part_it_into_its_two_neutral_defects_eV": {"HSE06": 1.17, "r²SCAN+rVV10": 1.1, "rev-vdW-DF2": 1.04}, "charge_with_the_Fermi_level_at_mid_gap": {"HSE06": "0", "screened hybrid": "0", "r²SCAN+rVV10": "0", "rev-vdW-DF2": "0"}, "charges_stable_within_the_gap": {"HSE06": [1, 0, -1], "screened hybrid": [1, 0, -1]}, "charge_transition_levels": [{"transition": "(+1/0)", "from_the_vacuum_eV": {"HSE06": -5.82, "screened hybrid": -5.88, "r²SCAN+rVV10": -5.83, "rev-vdW-DF2": -5.8, "r²SCAN+rVV10 with spin–orbit coupling": -5.83, "r²SCAN+rVV10 in the large cell": -5.84}, "above_the_valence_band_eV": {"HSE06": 0.55, "screened hybrid": 0.78, "r²SCAN+rVV10": 0.33, "rev-vdW-DF2": 0.36, "r²SCAN+rVV10 with spin–orbit coupling": 0.29, "r²SCAN+rVV10 in the large cell": 0.32}, "below_the_conduction_band_eV": {"HSE06": 1.67, "screened hybrid": 1.98, "r²SCAN+rVV10": 1.44, "rev-vdW-DF2": 1.37, "r²SCAN+rVV10 with spin–orbit coupling": 1.44, "r²SCAN+rVV10 in the large cell": 1.44}}, {"transition": "(0/-1)", "from_the_vacuum_eV": {"HSE06": -4.5, "screened hybrid": -4.53, "r²SCAN+rVV10": -4.6, "rev-vdW-DF2": -4.73, "r²SCAN+rVV10 with spin–orbit coupling": -4.6, "r²SCAN+rVV10 in the large cell": -4.6}, "above_the_valence_band_eV": {"HSE06": 1.88, "screened hybrid": 2.13, "r²SCAN+rVV10": 1.56, "rev-vdW-DF2": 1.43, "r²SCAN+rVV10 with spin–orbit coupling": 1.53, "r²SCAN+rVV10 in the large cell": 1.56}, "below_the_conduction_band_eV": {"HSE06": 0.35, "screened hybrid": 0.62, "r²SCAN+rVV10": 0.2, "rev-vdW-DF2": 0.3, "r²SCAN+rVV10 with spin–orbit coupling": 0.2, "r²SCAN+rVV10 in the large cell": 0.21}}], "agreement_of_the_methods": "HSE06, r²SCAN+rVV10 and rev-vdW-DF2 agree on the sign of the formation energy from the elements, and span 0.11 eV, or 2% of the largest. HSE06, screened hybrid, r²SCAN+rVV10 and rev-vdW-DF2 agree on its charge at mid-gap. From the vacuum, the 4 functionals' (+1/0) levels span 0.08 eV, or 4% of HSE06's gap. From the vacuum, the 4 functionals' (0/-1) levels span 0.23 eV, or 10% of HSE06's gap.", "states": [{"charge": 1, "method": "HSE06", "net_spin_μB": 0, "structure": "One Re lies 0.06 Å along the normal from a site of Mo, with 1 C at 2.00 Å, 5 S at 2.38 (×4) and 2.39 Å and 6 Mo at 3.13 (×2) and 3.15 (×4) Å. One C lies 0.76 Å inwards from a site of S, with 1 Re at 2.00 Å and 2 Mo at 2.00 Å. The two sites are 2.39 Å apart. The Re and the C are 1.99 Å apart.", "Bader_charges_e": ["Re +1.12", "C -0.83"], "one_electron_levels_in_the_gap_eV": {"HSE06": ["1.39: empty, 36% on S, 32% on Mo, 30% on C", "2.02: empty, 69% on Mo, 18% on S, 11% on Re"], "r²SCAN+rVV10 with spin–orbit coupling": ["0.87 (×2): empty", "1.53 (×2): empty"]}, "charge_correction_eV": 0.76, "nearest_atoms": ["Re 0.00 -0.90 -0.11", "C 0.00 0.90 0.73", "Mo 1.58 1.80 -0.10", "Mo -1.58 1.80 -0.10", "S 1.54 -1.77 1.48", "S -1.54 -1.77 1.48", "S 1.59 -1.84 -1.60", "S -1.59 -1.84 -1.60", "S 0.00 0.88 -1.71", "S -1.55 3.59 1.49", "S 1.55 3.59 1.49", "S 3.12 0.90 1.49", "S -3.12 0.90 1.49", "Mo 1.57 -3.63 -0.03", "Mo -1.57 -3.63 -0.03", "Mo 3.15 -0.91 -0.05", "Mo -3.15 -0.91 -0.05"]}, {"charge": 0, "method": "HSE06", "net_spin_μB": 1, "structure": "One Re lies 0.05 Å along the normal and 0.06 Å sideways from a site of Mo, with 1 C at 2.02 Å, 5 S at 2.38 Å and 6 Mo at 3.04 (×2), 3.15 (×2) and 3.18 (×2) Å. One C lies 0.58 Å inwards from a site of S, with 1 Re at 2.02 Å and 2 Mo at 2.04 Å. The two sites are 2.39 Å apart. The Re and the C are 2.01 Å apart.", "largest_moments_μB": ["C 0.50", "S 0.06", "Mo 0.06", "Mo 0.06", "Mo 0.05", "Mo 0.05"], "Bader_charges_e": ["Re +1.13", "C -0.87"], "one_electron_levels_in_the_gap_eV": {"HSE06": ["0.54: up, filled, 39% on Mo, 32% on S, 26% on C", "1.91: down, empty, 37% on Mo, 35% on S, 23% on C, 5% on Re"], "r²SCAN+rVV10 with spin–orbit coupling": ["0.52: filled", "1.39: empty"]}, "nearest_atoms": ["Re 0.00 -0.87 -0.10", "C 0.00 0.87 0.91", "Mo -1.53 1.75 -0.10", "Mo 1.53 1.75 -0.10", "S 1.53 -1.77 1.48", "S -1.53 -1.77 1.48", "S 1.58 -1.84 -1.59", "S -1.58 -1.84 -1.59", "S 0.00 0.86 -1.74", "S -1.55 3.55 1.49", "S 1.55 3.55 1.49", "S 3.10 0.89 1.50", "S -3.10 0.89 1.50", "Mo 1.57 -3.64 -0.03", "Mo -1.57 -3.64 -0.03", "Mo 3.15 -0.92 -0.04", "Mo -3.15 -0.92 -0.04"]}, {"charge": -1, "method": "HSE06", "net_spin_μB": 0, "structure": "One Re lies 0.17 Å sideways from a site of Mo, with 1 C at 1.94 Å, 5 S at 2.38 (×3) and 2.40 (×2) Å and 6 Mo at 2.94 (×2), 3.14 (×2) and 3.30 (×2) Å. One C lies 0.53 Å inwards from a site of S, with 1 Re at 1.94 Å and 2 Mo at 2.04 Å. The two sites are 2.38 Å apart. The Re and the C are 1.94 Å apart.", "Bader_charges_e": ["Re +1.17", "C -0.94"], "one_electron_levels_in_the_gap_eV": {"HSE06": ["1.12: filled, 38% on Mo, 34% on S, 24% on C"], "r²SCAN+rVV10 with spin–orbit coupling": ["0.99 (×2): filled"]}, "charge_correction_eV": 0.77, "nearest_atoms": ["Re 0.00 -0.83 -0.04", "C 0.00 0.83 0.96", "Mo -1.51 1.69 -0.10", "Mo 1.51 1.69 -0.10", "S 1.51 -1.85 1.50", "S -1.51 -1.85 1.50", "S 1.54 -1.88 -1.55", "S -1.53 -1.88 -1.55", "S 0.00 0.83 -1.77", "S -1.55 3.49 1.49", "S 1.55 3.49 1.49", "S 3.09 0.85 1.51", "S -3.09 0.84 1.51", "Mo 3.14 -0.98 -0.03", "Mo -3.14 -0.98 -0.03", "Mo 1.56 -3.74 -0.02", "Mo -1.56 -3.74 -0.02"]}], "lowest_neutral_shapes_of_the_search": [{"method": "r²SCAN+rVV10, roughly, in the small cell", "above_the_lowest_eV": 0.0, "net_spin_μB": 1, "structure": "One Re lies 0.06 Å sideways from a site of Mo, with 1 C at 2.02 Å, 5 S at 2.39 Å and 6 Mo at 3.05 (×2), 3.17 (×2) and 3.22 (×2) Å. One C lies 0.58 Å inwards from a site of S, with 1 Re at 2.02 Å and 2 Mo at 2.05 Å. The two sites are 2.41 Å apart. The Re and the C are 2.02 Å apart."}, {"method": "r²SCAN+rVV10, roughly, in the small cell", "above_the_lowest_eV": 0.85, "net_spin_μB": 1, "structure": "One Re lies 0.06 Å along the normal and 0.13 Å sideways from a site of Mo, with 1 C at 2.00 Å, 5 S at 2.35 (×2), 2.38 (×2) and 2.40 Å and 6 Mo at 3.08, 3.10, 3.12, 3.24, 3.28 and 3.40 Å. One C lies 0.95 Å inwards and 0.08 Å sideways from a site of S, with 1 Re at 2.00 Å, 2 Mo at 2.03 and 2.05 Å and 1 S at 2.15 Å. The two sites are 2.40 Å apart. The Re and the C are 2.00 Å apart."}, {"method": "r²SCAN+rVV10, roughly, in the small cell", "above_the_lowest_eV": 2.12, "net_spin_μB": 1, "structure": "One S lies 0.32 Å outwards and 1.21 Å sideways from a site of S, with 1 C at 1.85 Å, 1 Re at 2.32 Å and 1 Mo at 2.71 Å. From it, that site's other neighbours are 1 Mo at 3.55 Å. One Re lies 0.16 Å along the normal and 0.05 Å sideways from a site of Mo, with 1 C at 2.05 Å, 5 S at 2.33 (×2), 2.36, 2.39 and 2.41 Å and 6 Mo at 3.01, 3.15, 3.18 (×3) and 3.22 Å. One C lies 0.49 Å inwards and 0.31 Å sideways from a site of S, with 1 S at 1.85 Å, 1 Re at 2.05 Å and 2 Mo at 2.11 and 2.23 Å. The Re and the C are 2.04 Å apart."}], "run_times": ["r²SCAN+rVV10 single point in our DFT code (48 atoms): 16 s on 4 vCPUs (AMD EPYC).", "r²SCAN+rVV10 rough relaxations of the search, up to eight in turn, in our DFT code, 14 runs (48 atoms): 80 to 1,293 s each on 4 vCPUs (AMD EPYC 9755).", "relaxations with a learned potential, and not DFT (48 atoms): 3 s on one shared H100.", "r²SCAN+rVV10 single point in our DFT code, 5 runs (108 atoms): 25 to 93 s each on 16 vCPUs (AMD EPYC, AMD EPYC 9755).", "r²SCAN+rVV10 relaxation in our DFT code, 5 runs (108 atoms): 85 to 154 s each on 16 vCPUs (AMD EPYC 9755, Intel Xeon 6975P-C).", "HSE06 single point in our DFT code (108 atoms): 13 s on one H200.", "HSE06 relaxation in our DFT code, 5 runs (108 atoms): 11 to 15 s each on one H100.", "HSE06 search for a lower electronic state in our DFT code, 3 runs (108 atoms): 27 to 45 s each on one H100.", "r²SCAN+rVV10 search for a lower electronic state in our DFT code, 3 runs (108 atoms): 342 to 496 s each on 16 vCPUs (AMD EPYC 9755).", "screened hybrid single point in our DFT code (108 atoms): 22 s on one H200.", "screened hybrid single point with a search for a lower electronic state in our DFT code, 3 runs (108 atoms): 31 to 64 s each on one H100.", "rev-vdW-DF2 single point in our DFT code (108 atoms): 21 s on 16 vCPUs (AMD EPYC).", "rev-vdW-DF2 relaxation with a search for a lower electronic state in our DFT code, 3 runs (108 atoms): 78 to 168 s each on 16 vCPUs (AMD EPYC 9755, Intel Xeon 6975P-C).", "r²SCAN+rVV10 spin–orbit single point in our DFT code (108 atoms): 10 s on one H200.", "r²SCAN+rVV10 spin–orbit single point with a search for a lower electronic state in our DFT code, 3 runs (108 atoms): 17 to 26 s each on one H100.", "r²SCAN+rVV10 single point in our DFT code (243 atoms): 14 s on one H200.", "r²SCAN+rVV10 relaxation in our DFT code, 3 runs (243 atoms): 14 to 23 s each on one H100."]}